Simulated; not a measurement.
{"subject": "Diffusion of one Ir adatom on Co(0001)", "series": ["Adatoms on Co(0001), in which the adatom changes", "Ir adatoms on metals' close-packed faces, in which the substrate's metal changes"], "substrate": "The cell has Co₆₄ and one adatom, in 10.06 × 10.06 Å at 60°, and is 22.0 Å high. It was cut from the hcp crystal (a = 2.516 Å in RPBE, and r²SCAN+rVV10's c/a of 1.626), with close-packed rows along x, and its lowest 32 atoms are held. In RPBE the slab's moments of over 0.3 μB are all parallel. The clean slab was relaxed in each semilocal method, also from one random shake, which found nothing lower by over 0.02 eV. No other reconstruction was tried, whatever the real face does.", "method": {"RPBE": "Plane-wave PAW in the DFT code, with a cutoff of 420 eV (the middle of a smooth one), 3 × 3 k-points centred on Γ, Gaussian smearing of 0.15 eV extrapolated to zero, and a dipole correction. Spin is collinear, with a free moment. Each site and saddle is converged to 0.03 eV/Å on DFT's own forces, and each saddle's DFT curvature along its path is negative or nearly zero, unless a doubt says otherwise. Forces had an SCF tolerance of 1e-6 eV an atom, which is looser than the default. Each energy had the default, and the program's search for lower electronic states. In a magnetic slab that search keeps the order of the slab's moments.", "r²SCAN+rVV10": "Converged in the same way at its own lattice constant (-2.1%), with a cutoff of 570 eV. Its points began at RPBE's, and it had no search of its own for other sites or paths.", "search": "The learned potential PET-OMat-S v1.0.0, corrected to this case's 11 RPBE points, proposed the structures. From 6 unlike places it found 2 sites and traced 2 paths between sites, and 4 exchanges with one surface atom, of which DFT followed the lowest if it came within about 0.6 eV of the hops. Every energy here is DFT's, but which sites a saddle joins, and the stability of each point in other directions, rest on that corrected potential. An exchange that DFT didn't follow can still end far below the adatom's lowest site.", "left_out": "The energies have no zero-point or thermal part, and no spin–orbit coupling. The cell is neutral, and the surface has no defects but those named."}, "known_errors": ["Against 87 measured barriers on flat faces, mostly of metals, r²SCAN+rVV10's median error is 26% (0.08 eV), more often too high than too low, which misses our mark of 20%. Between cases that share an adatom or a substrate and differ by over 0.1 eV, it has the right order in 169 of 186 pairs, with a mean error of 47% of the mean difference. The measurements have errors too, and those of different laboratories sometimes differ severalfold. On the 67 that all three have, the median errors are 25% in r²SCAN+rVV10, 26% in PBEsol and 19% in RPBE.", "Against 26 measured adsorption energies of metal atoms, nearly all on metals, r²SCAN+rVV10's median error is 26% (0.53 eV; always guessing the measured median gives 15%), and it binds too strongly in 21. That misses our mark of 10%.", "A harder search from other starts, begun on another potential, was made for 24 random cases of this sort. It changed none of 31 barriers by over 0.03 eV, and 2 more had a value in only one of the searches. Rearranged structures are only met by chance, and it met one over 0.1 eV below the usual search's lowest in 1 of those cases. In one its lowest site was 1.6 eV (20%) higher.", "In 15 random cases on flat metals, two more layers with a finer k-mesh and more vacuum changed barriers by a mean of 0.01 eV (2% of their mean size) and at most 0.03 eV, and adsorption energies by a mean of 0.04 eV (1% or less of their mean size) and at most 0.14 eV. In 1 case the larger cell gave no barrier. In one more the two cells' lowest sites were unlike structures, 2.8 eV apart.", "In 11 random cases on flat metals, a wider cell changed barriers by a mean of 0.01 eV (3% of their mean size) and at most 0.07 eV, and adsorption energies by a mean of 0.04 eV (1% of their mean size) and at most 0.11 eV. In one more the two cells' lowest sites were unlike structures, 1.1 eV apart."], "meanings": "An adsorption energy is from the clean slab and the free atom, and is negative where the atom binds. A barrier for hopping is the highest saddle on the lowest route that was found from the adatom's lowest site to a copy of it, less that site's energy. A structure counts as rearranged, and not as a site, if an atom of the slab has left its place, or if the adatom lies over 2 Å below where it would touch the slab from above (by covalent radii).", "energies_eV": {"barrier for hopping, in the easiest direction": {"RPBE": 0.149, "r²SCAN+rVV10": 0.055}, "adsorption energy": {"RPBE": -4.974, "r²SCAN+rVV10": -5.848}}, "rates_per_second": {"about": "At 25, 100, 250 and 400 °C, for crossing one copy of that saddle from the site that its barrier counts from, by transition-state theory with no tunnelling or recrossing. Every method takes RPBE's prefactors, which treat the adatom alone, on a held slab, as a quantum harmonic oscillator. The prefactors haven't been checked against measurements, and an error of 0.1 eV in a barrier changes a rate 49-fold at 25 °C and 5.6-fold at 400 °C.", "hopping, in the easiest direction": {"prefactor": "1.8e12, 1.8e12, 1.8e12, 1.8e12 (from vibrations of 2.2, 2.2 and 4.7 THz at the site, and 2.8 and 4.6 THz across the saddle)", "RPBE": "5.6e9, 1.8e10, 6.8e10, 1.4e11", "r²SCAN+rVV10": "2.2e11, 3.3e11, 5.4e11, 7.1e11"}}, "routes_in_RPBE": {"barrier for hopping, in the easiest direction": "Routes of this height span the whole plane. On the corrected potential one of them has 2 moves, of 1.5 and 1.5 Å, and advances by (2.5, 0.0) Å."}, "sites_and_saddles_in_RPBE": {"lowest site": {"place": "an hcp hollow (above an atom of the second layer)", "nearest_neighbours_A": "3 Co at 2.36", "height_over_the_clean_slab's_outermost_atom_A": 1.84, "most_displaced_atom_of_the_slab": "Co, by 0.11 Å", "adatom's_Bader_charge_e": -0.45, "adatom's_Hirshfeld_moment_muB_along_the_top_layer's": 1.45, "change_in_the_work_function_eV": -0.26, "atoms_around_the_adatom_A": "Ir 0.00 0.00 0.00; Co 0.00 1.54 -1.78; Co 1.33 -0.77 -1.78; Co -1.33 -0.77 -1.78; Co 2.52 1.45 -1.82; Co -2.52 1.45 -1.82; Co 0.00 -2.91 -1.82; Co 0.00 0.00 -3.77"}, "saddle of the hop": {"energy_over_the_lowest_site_eV": 0.149, "place": "0.2 Å from a bridge", "nearest_neighbours_A": "2 Co at 2.32, 1 Co at 2.54", "height_over_the_clean_slab's_outermost_atom_A": 1.82, "most_displaced_atom_of_the_slab": "Co, by 0.16 Å", "adatom's_Bader_charge_e": -0.47, "adatom's_Hirshfeld_moment_muB_along_the_top_layer's": 1.45, "change_in_the_work_function_eV": -0.27, "adatom's_rough_share_of_the_motion_along_the_path": 0.82, "atoms_around_the_adatom_A": "Ir 0.00 0.00 0.00; Co 1.40 0.23 -1.83; Co -1.40 0.23 -1.83; Co 0.00 -1.92 -1.66; Co 0.00 2.35 -1.72; Co 2.53 -1.97 -1.82; Co -2.53 -1.97 -1.82; Co 0.00 0.95 -3.77; Co -2.54 2.42 -1.83; Co 2.54 2.42 -1.83; Co 1.25 -1.24 -3.78; Co -1.25 -1.24 -3.78"}, "other site 1": {"energy_over_the_lowest_site_eV": 0.11, "place": "an fcc hollow (above no atom of the second layer)", "nearest_neighbours_A": "3 Co at 2.36", "height_over_the_clean_slab's_outermost_atom_A": 1.87, "most_displaced_atom_of_the_slab": "Co, by 0.10 Å", "adatom's_Bader_charge_e": -0.46, "adatom's_Hirshfeld_moment_muB_along_the_top_layer's": 1.48, "change_in_the_work_function_eV": -0.28, "atoms_around_the_adatom_A": "Ir 0.00 0.00 0.00; Co 1.32 0.76 -1.81; Co 0.00 -1.52 -1.81; Co -1.32 0.76 -1.81; Co 2.52 -1.46 -1.85; Co 0.00 2.91 -1.85; Co -2.52 -1.46 -1.85; Co 1.25 -0.72 -3.82; Co 0.00 1.45 -3.82; Co -1.26 -0.72 -3.82"}}, "clean_surface": {"work_function_eV": {"RPBE": 4.75, "r²SCAN+rVV10": 5.11}, "top_layer's_d_band_centre_from_the_Fermi_level_eV": {"RPBE": {"Co": -1.36}}, "largest_Hirshfeld_moment_of_an_atom_muB": {"RPBE": 1.77, "r²SCAN+rVV10": 1.87}}, "free_atom": {"moment_muB": {"RPBE": 3.0, "r²SCAN+rVV10": 3.0}}, "run_times": ["r²SCAN+rVV10 relaxation of a bulk metal in the DFT code (2 atoms): 14 s on 8 vCPUs (AMD EPYC).", "r²SCAN+rVV10 relaxation of a clean slab (64 atoms): 1,000 s on 16 vCPUs (AMD EPYC).", "RPBE relaxation of a bulk metal in the DFT code (2 atoms): 13 s on 8 vCPUs (AMD EPYC).", "RPBE relaxation of a clean slab, 2 runs (64 atoms): 28 to 134 s each on 16 vCPUs (AMD EPYC).", "search for sites and paths on the learned potential PET-OMat-S v1.0.0 (65 atoms): 180 s on 8 vCPUs (AMD EPYC).", "RPBE single points that steer the search in the DFT code, 2 runs (65 atoms): 68 to 113 s each on 16 vCPUs (AMD EPYC).", "search for sites and paths on the learned potential PET-OMat-S v1.0.0, corrected to the DFT points so far, 3 runs (65 atoms): 114 to 380 s each on 8 vCPUs (AMD EPYC).", "RPBE points that settle a minimum, and its search for lower states, in the DFT code, 2 runs (65 atoms): 144 to 150 s each on 16 vCPUs (AMD EPYC).", "RPBE points that settle a saddle, and its search for lower states, in the DFT code (65 atoms): 185 s on 16 vCPUs (AMD EPYC).", "RPBE single point of a clean slab, with the search for lower states, in the DFT code (64 atoms): 142 s on 16 vCPUs (AMD EPYC).", "RPBE states of a free atom in the DFT code (1 atoms): 49 s on 8 vCPUs (AMD EPYC).", "RPBE single points for the adatom's vibrations in the DFT code, 2 runs (65 atoms): 188 to 233 s each on 16 vCPUs (AMD EPYC).", "r²SCAN+rVV10 single point of a clean slab, with the search for lower states, in the DFT code (64 atoms): 646 s on 16 vCPUs (Intel Xeon).", "r²SCAN+rVV10 states of a free atom in the DFT code (1 atoms): 242 s on 8 vCPUs (AMD EPYC).", "r²SCAN+rVV10 points that settle a minimum, and its search for lower states, in the DFT code, 2 runs (65 atoms): 363 to 378 s each on 16 vCPUs (AMD EPYC).", "r²SCAN+rVV10 points that settle a saddle, and its search for lower states, in the DFT code (65 atoms): 461 s on 16 vCPUs (AMD EPYC)."]}